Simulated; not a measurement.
{"formula": "MgPdIn4", "space_group": "I4/mcm", "property": "plasma frequency and Fermi velocity", "method": {"name": "r²SCAN", "program": "The DFT code and BoltzTraP2 26.3.1", "known_error": "In our tests on 28 metals, its plasma frequencies missed the measured ones by 13% in the median and were mostly too high, most of all in the magnets Fe and FeSn, at 1.7 and 2.6 times the measured."}, "notes": ["BoltzTraP2 interpolated the bands from 1330 irreducible k-points. The sums over the Fermi surface are at 300 K, without spin–orbit coupling. The plasma frequency is Drude's, unscreened. All electrons are taken to have one mean free path λ, which isn't calculated. Correlations that make electrons heavier are left out."], "caution": "The crystal's structure or ground state is in some doubt; see the notes after the results.", "values": {"plasma_frequency_eV": 5.32, "rms_fermi_velocity_1e5_m_per_s": 8.23, "resistivity_times_mean_free_path_1e-16_ohm_m2": 15.6, "lowest_plasma_frequency_eV": 4.46, "highest_plasma_frequency_eV": 6.72, "resistivity_times_mean_free_path_along_best_axis_1e-16_ohm_m2": 10.8, "resistivity_times_mean_free_path_along_worst_axis_1e-16_ohm_m2": 20.1}, "structure": {"cell": {"a": 6.951, "c": 11.049}, "sites": [["Mg", "4c", 0, 0, 0], ["Pd", "4a", 0, 0, 0.25], ["In", "16l", 0.1549, 0.6549, 0.1402]], "relaxed_in": "r²SCAN", "starting_structure": "a calculated one from the Alexandria database"}, "ground_state": {"method": "r²SCAN", "program": "dft", "energy_above_hull_meV_per_atom": 0, "magnetic_order": "none"}, "notes_on_the_results": {"notes": ["The plasma frequency is 4.46 eV in the ab plane and 6.72 along c, with a root mean square of 5.32. On their own k-mesh, these sums have 0.36 states per eV and atom at the Fermi level.", "The resistivity times λ is 20.1 × 10⁻¹⁶ Ω m² in the ab plane and 10.8 along c, with a harmonic mean of 15.6.", "The remaining notes are on the crystal's structure and ground state.", "Learned potentials relaxed some other structures of this formula and put them higher, and DFT didn't calculate them, so one may still be lower."]}, "run_times": {"this_property": ["r²SCAN single point with band energies (12 atoms, 200 k-points, bands at 40 k-points): 22 s on 4 vCPUs (AMD EPYC).", "r²SCAN single point with band energies, 8 runs (12 atoms, 200 k-points): from 14 s (bands at 84 k-points) to 53 s (bands at 1,330 k-points) on 16 vCPUs, summing to 3.9 min.", "BoltzTraP2, band interpolation and Boltzmann transport, 5 runs (12 atoms): from 6 s (4 bands, 40 irreducible k-points) to 20 s (5 bands, 1,330 irreducible k-points) on 4 vCPUs (AMD EPYC), summing to 58 s.", "Together these used 67 vCPU-minutes."]}}